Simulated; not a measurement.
{"formula": "Al3CrS6", "space_group": "R3", "property": "electric field gradients and quadrupole couplings", "method": {"name": "r²SCAN", "program": "dft", "known_error": "In our tests on 74 crystals, none a known magnet or with a U, 83 quadrupole couplings lay typically 10% from the measured ones, but small ones can be far off, and in four salts with nearly degenerate d orbitals Fe's Mössbauer splittings were mostly 1.6 to 3 times too large."}, "notes": ["The gradients are for atoms at rest. Vzz is the tensor's principal value of largest size. A coupling is the size of eQVzz/h, for the isotope's tabulated quadrupole moment Q (Stone, IAEA, INDC(NDS)-0833, 2021). A site's number counts its element's sites in the structure's order.", "The gradients are those of the magnetic state, whose order, uneven filling of the orbitals or slight distortion can give a site a gradient or an asymmetry that the structure's symmetry forbids. Where it makes a site's atoms differ, the largest is given. An NQR line leaves out the hyperfine field of that order, which would split it.", "The remaining notes are on the crystal's structure and ground state.", "r²SCAN can choose the wrong magnetic order, or give one to a crystal that really has none."], "caution": "The crystal's structure or ground state is in some doubt; see the notes after the results.", "values": {"sites": {"Al1": {"Vzz_1e21_V_per_m2": -0.196, "asymmetry": 0.0, "Vzz_axis": "along c", "isotope": "27Al", "quadrupole_coupling_size_MHz": 0.693, "highest_NQR_line_MHz": 0.208}, "Al2": {"Vzz_1e21_V_per_m2": 0.24, "asymmetry": 0.08, "Vzz_axis": "along c", "isotope": "27Al", "quadrupole_coupling_size_MHz": 0.841, "highest_NQR_line_MHz": 0.252}, "Al3": {"Vzz_1e21_V_per_m2": 0.058, "asymmetry": 0.15, "Vzz_axis": "along c", "isotope": "27Al", "quadrupole_coupling_size_MHz": 0.207, "highest_NQR_line_MHz": 0.062}, "Cr": {"Vzz_1e21_V_per_m2": 0.39, "asymmetry": 0.01, "isotope": "53Cr", "quadrupole_coupling_size_MHz": 1.42, "highest_NQR_line_MHz": 0.708}, "S1": {"Vzz_1e21_V_per_m2": 4.08, "asymmetry": 0.77, "isotope": "33S", "quadrupole_coupling_size_MHz": 6.84, "highest_NQR_line_MHz": 3.74}, "S2": {"Vzz_1e21_V_per_m2": 3.5, "asymmetry": 0.7, "isotope": "33S", "quadrupole_coupling_size_MHz": 5.88, "highest_NQR_line_MHz": 3.17}}}, "structure": {"cell": {"a": 6.009, "c": 16.947}, "sites": [["Al", "3a", 0, 0, 0], ["Al", "3a", 0, 0, 0.1782], ["Al", "3a", 0, 0, 0.4976], ["Cr", "3a", 0, 0, 0.8225], ["S", "9b", 0.0099, 0.3216, 0.0878], ["S", "9b", 0.0208, 0.6771, 0.5778]], "relaxed_in": "r²SCAN", "starting_structure": "a calculated one from the Alexandria database"}, "ground_state": {"method": "r²SCAN", "program": "dft", "energy_above_hull_meV_per_atom": 38, "magnetic_order": "antiferromagnetic"}, "notes_on_the_results": {"notes": ["By Löwdin's projections, Al1's p orbital along the axis of Vzz holds 0.58 electrons, and the two across it 0.56 each on average; Al2's p orbital along the axis of Vzz holds 0.55 electrons, and the two across it 0.57 each on average; Al3's p orbital along the axis of Vzz holds 0.57 electrons, and the two across it 0.57 each on average. These counts move charge from anions to cations, so they compare only between sites with like neighbours, and to about 0.03 electron. In our tests an imbalance of under 0.2 electron followed the gradient poorly.", "The remaining notes are on the crystal's structure and ground state.", "Without a U, the gap in r²SCAN of a compound with moments on an open d shell can be several times too narrow."]}, "run_times": {"this_property": ["r²SCAN single point with electric field gradients (20 atoms, 108 k-points, spin-polarised): 52 s on 16 vCPUs (AMD EPYC).", "r²SCAN single point (20 atoms, 108 k-points, spin-polarised): 95 s on 16 vCPUs (AMD EPYC).", "Together these used 39 vCPU-minutes."]}}